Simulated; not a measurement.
{"formula": "Rb2O2H2SeCl4", "space_group": "Cmc2_1", "property": "refractive index and optical absorption", "method": {"name": "r²SCAN by independent particles, moved to HSE06's gap, without excitons, local fields, phonons or spin–orbit coupling", "program": "dft", "known_error": "In our tests on 54 crystals with direct gaps over 1.2 eV, it missed the refractive index measured below the gap by 3% on average, while Abbe numbers were about a quarter too high, and absorption near the edge was often only half the measured."}, "notes": ["The onsets share the error of HSE06's gap. In our tests on 150 semiconductors to which it gave 1 to 4 eV, HSE06 missed the measured gap by 0.3 eV on average, and was up to about 1 eV too narrow in ionic ones.", "Coordinates of k are in the reciprocal axes of the conventional cell.", "The remaining notes are on the crystal's structure and ground state.", "The gap in r²SCAN is typically 20 to 30% too narrow, by our tests."], "structure": {"cell": {"a": 10.445, "b": 9.981, "c": 9.229}, "sites": [["Rb", "8b", 0.2141, 0.2411, 0], ["O", "4a", 0, 0.04, 0.9975], ["O", "4a", 0, 0.4546, 0.9498], ["H", "4a", 0, 0.0035, 0.4041], ["H", "4a", 0, 0.0331, 0.5663], ["Se", "4a", 0, 0.4876, 0.7785], ["Cl", "4a", 0, 0.2421, 0.7017], ["Cl", "4a", 0, 0.2654, 0.2897], ["Cl", "8b", 0.2376, 0.4955, 0.7492]], "relaxed_in": "r²SCAN", "starting_structure": "a measured one from the Crystallography Open Database"}, "values": {"refractive_index_at_long_wavelengths": 1.86, "electronic_permittivity": 3.46, "refractive_index_at_589_nm": 1.94, "refractive_index_at_589_nm_by_polarisation": {"along a": 2.04, "along b": 2.05, "along c": 1.71}, "birefringence_at_long_wavelengths": 0.267, "birefringence_at_589_nm": 0.336, "abbe_number": 14, "onset_of_direct_absorption_at_1_per_μm_eV": 4.08, "onset_above_band_gap_eV": 0.29, "onset_of_direct_absorption_at_10_per_μm_eV": 4.11, "direct_absorption_at_589_nm_per_μm": 0, "efficiency_of_an_ideal_solar_cell_0.5_μm_thick_by_direct_absorption_percent": 0.0}, "ground_state": {"method": "r²SCAN", "program": "dft", "energy_above_hull_meV_per_atom": 0, "magnetic_order": "none"}, "notes_on_the_results": {"notes": ["Every transition is moved up by 0.68 eV, which makes the least direct gap 4.08 eV, as in HSE06. The band gap in HSE06 is 3.78 eV, and without phonons nothing is absorbed between the two.", "The transition across r²SCAN's least direct gap, at the zone-boundary point k = (0.5, 0.5, 0), is allowed: its Kane energy 2|p|²/m is 1.79 eV, as a mean over polarisations (2.7 along a, 2.6 along b and 0.02 along c). That is summed over the 2 transitions within about 0.03 eV of the lowest. Another strong transition lies only 0.10 eV higher, and isn't counted.", "Some polarisation reaches 1 per μm at 4.08 eV, and at 4.16 eV all of them do, a spread of 0.08 eV. By axis, it is first reached at 4.08 eV along a, 4.08 eV along b and 4.16 eV along c.", "Up to 11 eV, the mean ε₂, smoothed, has peaks of 5.9 at 4.4 eV and 4.6 at 5.5 eV."]}, "run_times": {"this_property": ["HSE06 single point with band energies (22 atoms, 16 k-points, bands at 3 k-points): 40 s on 16 vCPUs (AMD EPYC).", "r²SCAN single point with independent-particle optics, 2 runs (22 atoms, 32 k-points): 33 s (1 k-point for the optics, 42 empty bands) and 9.2 min (91 empty bands) on 4 vCPUs (AMD EPYC).", "Together these used 50 vCPU-minutes."]}}